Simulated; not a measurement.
{"formula": "ZrHTeI", "space_group": "R3m", "property": "band gap under pressure", "method": {"name": "r²SCAN+rVV10, from cells of slightly less and more volume with the shape and atoms relaxed, at 0 K", "program": "dft", "known_error": "In our tests of r²SCAN on nine mostly stiff crystals without moments, the gap's dE/d ln V was on average 1.0 eV from the measured one and its dE/dP 7 meV per GPa, though a soft crystal's error per GPa can be many times that."}, "notes": ["Its molecules, chains or layers are only weakly bound to one another, so the modulus, and any slope per GPa, is rough.", "The slopes leave out spin–orbit coupling, which can change them.", "The remaining notes are on the crystal's structure and ground state.", "The gap in r²SCAN+rVV10 is typically 20 to 30% too narrow, by our tests.", "With spin–orbit coupling a gap in r²SCAN+rVV10 is usually too narrow, so it needn't be nearer the real one than the gap without."], "caution": "Some of these results are doubtful; see the notes after them.", "values": {"gap_slope_with_pressure_meV_per_GPa": -46.2, "gap_slope_with_log_volume_eV": 1.41, "least_direct_gap_slope_with_log_volume_eV": -0.23, "hydrostatic_bulk_modulus_GPa": 30.5}, "structure": {"cell": {"a": 3.769, "c": 22.45}, "sites": [["Zr", "3a", 0, 0, 0], ["H", "3a", 0, 0, 0.3356], ["Te", "3a", 0, 0, 0.5807], ["I", "3a", 0, 0, 0.7593]], "relaxed_in": "r²SCAN+rVV10", "starting_structure": "a calculated one from the Alexandria database"}, "ground_state": {"method": "r²SCAN+rVV10", "program": "dft", "energy_above_hull_meV_per_atom": 0, "band_gap_eV": 1.47, "band_gap_with_spin_orbit_eV": 1.27, "magnetic_order": "none"}, "notes_on_the_results": {"notes": ["With 2% less and more volume (steps of 0.02 in ln V), and the shape and atoms relaxed, the pressure changes by +0.69 and −0.53 GPa, which is a bulk modulus of 30.5 GPa. Each 1% of volume changes a by 0.15% and c by 0.70%.", "The r²SCAN+rVV10 gap changes by −27 meV when squeezed and by +29 meV when stretched, so dE/d ln V is 1.41 eV and dE/dP is −46.2 meV per GPa.", "The least direct gap changes by +5 meV when squeezed and by −4 meV when stretched, so its dE/d ln V is −0.23 eV and its dE/dP is 7.6 meV per GPa.", "A slope of under 1 eV in the volume is within the method's error, so even its sign is unsure."]}, "run_times": {"this_property": ["r²SCAN+rVV10 relaxation in a fixed cell, 5 runs (4 atoms, 400 k-points): from 11 s (1 step) to 27 s (4 steps) on 4 vCPUs (Intel Xeon), summing to 92 s.", "r²SCAN+rVV10 single point with band energies, 3 runs (4 atoms, 100 k-points, bands at 51 k-points): 7 to 9 s each on 4 vCPUs (Intel Xeon), summing to 24 s.", "Together these used 7.7 vCPU-minutes."]}}